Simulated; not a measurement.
{"case": "C in place of As at the interface of In₀.₅Al₀.₅As on In₀.₅Ga₀.₅As(001)", "method": "The results below are calculated by density functional theory, and not measured. Each follows the name of its functional. The learned potential PET-MAD relaxed 71 starting structures. From its lowest and displacements of the best, r²SCAN in our DFT code (PAW, 500 eV, Gaussian smearing of 0.1 eV) relaxed 17 to 0.02 eV/Å on a shifted 3×3 k-mesh, and gave the listed sites' values on 7×7. The cell keeps the clean superlattice's size. HSE06, also in our DFT code, ran on the whole cell at r²SCAN's structures. Its value is its difference from r²SCAN on 2×2, added to r²SCAN's. Taking that on 2×2 with another shift instead moves the energies and shifts that are given by up to 0.01 eV. Band edges are the bulk crystal's in the same functional, placed in the cell by the potential at its atoms. For the lower density, only each region's lowest site, and any undistorted rival of a distorted one, were relaxed again by r²SCAN in a wider cell, with spin where they had it and values on 4×4. The meshes leave a change of under about 0.03 eV between the densities unresolved. A site has spin only where a moment is given. Nothing has spin–orbit coupling.", "check_against_measurements": "Eight partition energies, of B, P and As between Si or Ge and SiGe and of Be and Zn at junctions on GaAs and InP, were compared with values worked out from measured concentrations, after scaling to the measured alloy where that differed. r²SCAN had the preferred side right in all eight and missed them by 0.05 eV (root mean square), and HSE06 by 0.07 eV, against 0.12 eV for guessing no preference. Arsenic was tested only against Ge, and the values on Si are means over two ordered alloys, of which that with 25% Ge gave P no preference. No measurement tested the segregation energies to the interface itself, the shifts, the offsets, any interstitial, any other dopant or host, or any other sort of junction.", "numerical_checks": "In 13 cases at such junctions, r²SCAN single points in VASP came within 0.02 eV of our DFT code's for one segregation energy each and any shift, and a finer k-mesh moved those by up to 0.02 eV. A longer search found no lower site for that energy. In eight more, with Li, Na, Cu, Br, Tl, Pb, Sc and Cd, r²SCAN in VASP came within 0.03 eV.", "limits": "This is one ordered interface at 0 K, with one dopant atom in each cell. It has no steps, dislocations, vacancies, clusters or second phases, which can dominate a real sample, and nothing tests whether so much of the dopant would dissolve.", "interface": "Calculated figures here are r²SCAN's, unless another method is named. The cell is a coherent (001) superlattice of 29 Å of In₀.₅Ga₀.₅As and 29 Å of In₀.₅Al₀.₅As, in the zinc-blende structure, at r²SCAN's lattice constant of In₀.₅Ga₀.₅As (a = 5.890 Å). The In₀.₅Al₀.₅As is stretched by 0.1% in the plane. The In₀.₅Ga₀.₅As is an ordered stand-in for the random alloy, in which every As has two In and two Ga neighbours. Its cations have the CuAu order, along an axis in the interface's plane. The In₀.₅Al₀.₅As is an ordered stand-in for the random alloy, in which every As has two In and two Al neighbours. Its cations have the CuAu order, along an axis in the interface's plane. The two crystals share a plane of As at each interface, which is counted with the crystal below it. The atoms and the period were relaxed in r²SCAN from the ideal lattice's sites. No intermixed or stepped interface was tried, and there are no dislocations.", "definitions": "The segregation energy is that of the cell with C on the lowest site found at the interface, less that with it on the lowest found in one side's interior, both in place of As. It is negative where the dopant prefers the interface, which reaches from about 3.7 Å under the boundary to 3.7 Å over it. The boundary is the height at which In₀.₅Ga₀.₅As, below, meets In₀.₅Al₀.₅As. The energies in sites count from that lowest site at the interface. Every cell is neutral and has one dopant, so in an interior too the dopants form a sheet. Its carriers can pass to the other side, 1 to 2 nm away, so that reference isn't a bulk crystal's at a set Fermi level. The shift is the rise that the dopant gives to the bands of In₀.₅Al₀.₅As against those of In₀.₅Ga₀.₅As, from the electrostatic potential at each side's deep atoms, followed along its slope to the boundary. Only one of the cell's two interfaces is doped. An offset is the edge of In₀.₅Al₀.₅As less that of In₀.₅Ga₀.₅As. It wasn't tried in place of In, Ga or Al or as an interstitial, where it may lie lower.", "dopant_density_in_1e14_per_cm2": 1.44, "segregation_energy_eV": {"from the interior of In₀.₅Ga₀.₅As": {"r2SCAN": -0.2, "HSE06": -0.2}, "from the interior of In₀.₅Al₀.₅As": {"r2SCAN": -0.06, "HSE06": -0.05}}, "band_offset_shift_eV": {"r2SCAN": null, "HSE06": null}, "lowest_site_at_the_interface": {"relaxed_in": "r2SCAN", "place": "the second atomic layer of In₀.₅Al₀.₅As", "sort": "in place of As", "height_over_the_boundary_A": 2.9, "neighbours": "2 Al at 2.01 to 2.02 Å and 2 In at 2.25 to 2.26 Å", "replaces_atom": 85}, "partition_energy_eV": {"inside In₀.₅Al₀.₅As less inside In₀.₅Ga₀.₅As": {"r2SCAN": -0.15, "HSE06": -0.15}}, "band_offsets_eV": {"r2SCAN": {"clean": {"valence": -0.21, "conduction": 0.67}}, "HSE06": {"clean": {"valence": -0.21, "conduction": 0.61}}}, "at_a_lower_density_in_r2SCAN": {"dopant_density_in_1e14_per_cm2": 0.72, "segregation_energy_eV": {"from the interior of In₀.₅Ga₀.₅As": -0.22, "from the interior of In₀.₅Al₀.₅As": -0.06}, "band_offset_shift_eV": null, "neighbours_at_the_interface": "2 Al at 2.00 to 2.01 Å and 2 In at 2.24 to 2.25 Å"}, "sites": [{"relaxed_in": "r2SCAN", "place": "the interior of In₀.₅Ga₀.₅As", "sort": "in place of As", "height_over_the_boundary_A": -14.7, "neighbours": "2 Ga at 2.04 Å and 2 In at 2.25 Å", "replaces_atom": 37, "counts_as_the_interface": false, "energy_eV": {"r2SCAN": 0.2, "HSE06": 0.2}}, {"relaxed_in": "r2SCAN", "place": "the seventh atomic layer of In₀.₅Ga₀.₅As", "sort": "in place of As", "height_over_the_boundary_A": -8.8, "neighbours": "2 Ga at 2.04 Å and 2 In at 2.25 Å", "replaces_atom": 53, "counts_as_the_interface": false, "energy_eV": {"r2SCAN": 0.21}}, {"relaxed_in": "r2SCAN", "place": "the third atomic layer of In₀.₅Ga₀.₅As", "sort": "in place of As", "height_over_the_boundary_A": -2.9, "neighbours": "2 Ga at 2.04 Å and 2 In at 2.25 Å", "replaces_atom": 69, "counts_as_the_interface": true, "energy_eV": {"r2SCAN": 0.25}, "band_offset_shift_eV": {"r2SCAN": null}}, {"relaxed_in": "r2SCAN", "place": "the first atomic layer of In₀.₅Ga₀.₅As", "sort": "in place of As", "height_over_the_boundary_A": 0.0, "neighbours": "1 Al at 2.02 Å, 1 Ga at 2.04 Å and 2 In at 2.25 Å", "replaces_atom": 77, "counts_as_the_interface": true, "energy_eV": {"r2SCAN": 0.12, "HSE06": 0.12}, "band_offset_shift_eV": {"r2SCAN": null, "HSE06": null}}, {"relaxed_in": "r2SCAN", "place": "the second atomic layer of In₀.₅Al₀.₅As", "sort": "in place of As", "height_over_the_boundary_A": 2.9, "neighbours": "2 Al at 2.01 to 2.02 Å and 2 In at 2.25 to 2.26 Å", "replaces_atom": 85, "counts_as_the_interface": true, "energy_eV": {"r2SCAN": 0.0, "HSE06": 0.0}, "band_offset_shift_eV": {"r2SCAN": null, "HSE06": null}}, {"relaxed_in": "r2SCAN", "place": "the interior of In₀.₅Al₀.₅As", "sort": "in place of As", "height_over_the_boundary_A": 14.7, "neighbours": "2 Al at 2.01 Å and 2 In at 2.26 Å", "replaces_atom": 117, "counts_as_the_interface": false, "energy_eV": {"r2SCAN": 0.06, "HSE06": 0.05}}], "change_in_an_electrons_potential_energy": {"about": "In r²SCAN, with the dopant on that lowest site: the median over the other atoms in slices of 4 Å, against the deep atoms of In₀.₅Ga₀.₅As.", "height_over_the_boundary_A": [-26, -22, -18, -14, -10, -6, -2, 1, 6, 10, 14, 18, 22, 26, 29], "eV": [0.01, 0.0, -0.01, 0.0, 0.02, 0.07, 0.18, 0.4, 0.37, 0.22, 0.16, 0.12, 0.07, 0.04, 0.02]}, "why_null": ["For r²SCAN's shift, HSE06's shift, the lower density's shift and a shift in sites: the doped cell has a partly filled band or bent bands, so that the shift depends on where it's read."], "structures": {"about": "Cartesian positions in Å, both relaxed in r²SCAN. The doped one has the lowest site at the interface, and began from PET-MAD's relaxed structure. Atoms count from 1.", "cell": [[8.3297, 0.0, 0.0], [0.0, 8.3297, 0.0], [0.0, 0.0, 58.8056]], "boundary_z": 28.64, "clean": ["In -0.001 0.000 0.704", "In 4.164 4.165 0.704", "Ga 4.164 0.000 0.711", "Ga -0.001 4.165 0.711", "As 2.163 -0.084 2.178", "As 6.328 4.081 2.178", "As 6.165 0.085 2.178", "As 2.000 4.249 2.178", "In 2.082 2.082 3.646", "In 6.247 6.247 3.646", "Ga 2.082 6.247 3.648", "Ga 6.247 2.082 3.648", "As 4.247 1.999 5.118", "As 0.082 6.164 5.118", "As 4.082 6.330 5.118", "As -0.083 2.166 5.118", "In -0.001 0.000 6.588", "In 4.164 4.165 6.588", "Ga 4.164 0.000 6.588", "Ga -0.001 4.165 6.588", "As 2.165 -0.083 8.059", "As 6.330 4.082 8.059", "As 6.164 0.083 8.059", "As 1.999 4.248 8.059", "In 2.082 2.082 9.529", "In 6.247 6.247 9.529", "Ga 2.082 6.247 9.529", "Ga 6.247 2.082 9.529", "As 4.247 1.999 11.000", "As 0.082 6.164 11.000", "As 4.081 6.330 11.000", "As -0.084 2.165 11.000", "In 0.000 0.000 12.470", "In 4.164 4.165 12.470", "Ga 4.164 0.000 12.470", "Ga -0.001 4.165 12.470", "As 2.165 -0.083 13.941", "As 6.330 4.082 13.941", "As 6.164 0.083 13.941", "As 1.999 4.248 13.941", "In 2.082 2.082 15.411", "In 6.247 6.247 15.411", "Ga 2.082 6.247 15.411", "Ga 6.247 2.082 15.411", "As 4.247 1.999 16.882", "As 0.082 6.164 16.882", "As 4.081 6.330 16.882", "As -0.084 2.165 16.882", "In -0.001 0.000 18.353", "In 4.164 4.165 18.353", "Ga 4.164 0.000 18.352", "Ga -0.001 4.165 18.352", "As 2.165 -0.083 19.823", "As 6.330 4.082 19.823", "As 6.164 0.083 19.823", "As 1.999 4.248 19.823", "In 2.082 2.083 21.294", "In 6.247 6.247 21.294", "Ga 2.082 6.247 21.293", "Ga 6.247 2.082 21.293", "As 4.248 2.000 22.764", "As 0.083 6.165 22.764", "As 4.081 6.330 22.764", "As -0.084 2.165 22.764", "In -0.001 0.000 24.235", "In 4.164 4.165 24.235", "Ga 4.164 0.000 24.233", "Ga -0.001 4.165 24.233", "As 2.166 -0.081 25.704", "As 6.331 4.083 25.704", "As 6.162 0.082 25.704", "As 1.997 4.246 25.704", "In 2.082 2.083 27.178", "In 6.247 6.247 27.178", "Ga 2.082 6.247 27.171", "Ga 6.247 2.082 27.170", "As 4.251 1.997 28.646", "As 0.086 6.162 28.646", "As 4.077 6.333 28.646", "As -0.088 2.168 28.646", "In -0.001 0.000 30.116", "In 4.164 4.165 30.116", "Al 4.164 0.000 30.113", "Al -0.001 4.165 30.113", "As 2.172 -0.088 31.584", "As 6.337 4.077 31.584", "As 6.156 0.088 31.584", "As 1.992 4.253 31.585", "In 2.082 2.082 33.056", "In 6.247 6.247 33.056", "Al 2.082 6.247 33.054", "Al 6.247 2.082 33.054", "As 4.254 1.994 34.525", "As 0.089 6.158 34.525", "As 4.074 6.337 34.525", "As -0.091 2.172 34.525", "In -0.001 0.000 35.995", "In 4.164 4.165 35.995", "Al 4.164 0.000 35.994", "Al -0.001 4.165 35.994", "As 2.171 -0.089 37.464", "As 6.336 4.076 37.464", "As 6.157 0.089 37.465", "As 1.992 4.254 37.465", "In 2.082 2.083 38.934", "In 6.247 6.247 38.934", "Al 2.082 6.248 38.934", "Al 6.247 2.083 38.934", "As 4.254 1.994 40.404", "As 0.089 6.158 40.404", "As 4.075 6.337 40.404", "As -0.090 2.172 40.404", "In -0.001 0.000 41.874", "In 4.164 4.165 41.874", "Al 4.164 0.000 41.874", "Al -0.001 4.165 41.874", "As 2.171 -0.089 43.344", "As 6.336 4.076 43.344", "As 6.157 0.090 43.344", "As 1.993 4.254 43.344", "In 2.082 2.083 44.813", "In 6.247 6.248 44.813", "Al 2.082 6.248 44.814", "Al 6.247 2.083 44.814", "As 4.253 1.993 46.283", "As 0.089 6.158 46.283", "As 4.075 6.337 46.283", "As -0.090 2.172 46.283", "In -0.001 0.000 47.753", "In 4.164 4.165 47.753", "Al 4.164 0.000 47.753", "Al -0.001 4.165 47.753", "As 2.171 -0.089 49.223", "As 6.336 4.076 49.223", "As 6.158 0.090 49.223", "As 1.993 4.255 49.223", "In 2.082 2.083 50.692", "In 6.247 6.248 50.692", "Al 2.082 6.248 50.693", "Al 6.247 2.083 50.693", "As 4.253 1.993 52.163", "As 0.088 6.158 52.163", "As 4.075 6.337 52.163", "As -0.090 2.172 52.163", "In -0.001 0.000 53.631", "In 4.164 4.165 53.631", "Al 4.164 0.000 53.634", "Al -0.001 4.165 53.634", "As 2.170 -0.090 55.103", "As 6.334 4.075 55.103", "As 6.159 0.090 55.103", "As 1.994 4.255 55.103", "In 2.082 2.083 56.571", "In 6.247 6.248 56.571", "Al 2.082 6.248 56.575", "Al 6.247 2.083 56.575", "As 4.250 1.996 58.042", "As 0.085 6.160 58.042", "As 4.079 6.334 58.042", "As -0.086 2.170 58.042"], "doped": ["In 0.002 0.003 0.696", "In 4.167 4.168 0.696", "Ga 4.167 0.003 0.703", "Ga 0.002 4.168 0.703", "As 2.165 -0.084 2.179", "As 6.330 4.081 2.179", "As 6.167 0.085 2.179", "As 2.003 4.250 2.179", "In 2.081 2.083 3.655", "In 6.246 6.248 3.655", "Ga 2.081 6.247 3.657", "Ga 6.246 2.082 3.657", "As 4.245 1.997 5.136", "As 0.081 6.162 5.136", "As 4.081 6.328 5.136", "As -0.084 2.163 5.136", "In -0.004 -0.003 6.613", "In 4.160 4.162 6.613", "Ga 4.161 -0.003 6.614", "Ga -0.004 4.162 6.614", "As 2.160 -0.088 8.094", "As 6.325 4.077 8.093", "As 6.160 0.078 8.093", "As 1.995 4.243 8.093", "In 2.075 2.077 9.572", "In 6.240 6.242 9.571", "Ga 2.075 6.241 9.572", "Ga 6.240 2.077 9.571", "As 4.240 1.992 11.051", "As 0.075 6.156 11.051", "As 4.075 6.322 11.051", "As -0.091 2.158 11.051", "In -0.011 -0.008 12.529", "In 4.156 4.157 12.530", "Ga 4.155 -0.009 12.529", "Ga -0.011 4.156 12.531", "As 2.155 -0.094 14.007", "As 6.319 4.072 14.012", "As 6.153 0.072 14.008", "As 1.989 4.237 14.008", "In 2.069 2.071 15.486", "In 6.233 6.238 15.491", "Ga 2.069 6.236 15.486", "Ga 6.234 2.069 15.489", "As 4.232 1.984 16.967", "As 0.071 6.153 16.966", "As 4.066 6.318 16.967", "As -0.095 2.149 16.966", "In -0.011 -0.015 18.451", "In 4.147 4.151 18.444", "Ga 4.144 -0.014 18.450", "Ga -0.015 4.150 18.442", "As 2.149 -0.098 19.938", "As 6.315 4.066 19.916", "As 6.148 0.066 19.919", "As 1.981 4.230 19.921", "In 2.061 2.074 21.416", "In 6.228 6.229 21.399", "Ga 2.062 6.221 21.413", "Ga 6.228 2.066 21.396", "As 4.237 1.990 22.877", "As 0.055 6.138 22.883", "As 4.069 6.299 22.880", "As -0.114 2.153 22.881", "In -0.022 -0.019 24.354", "In 4.177 4.143 24.385", "Ga 4.144 -0.019 24.345", "Ga -0.045 4.143 24.383", "As 2.149 -0.097 25.805", "As 6.312 4.061 25.910", "As 6.138 0.061 25.817", "As 1.979 4.228 25.806", "In 2.065 2.070 27.295", "In 6.218 6.274 27.366", "Ga 2.063 6.224 27.280", "Ga 6.221 2.006 27.367", "As 4.191 1.899 28.801", "As 0.096 6.189 28.765", "As 4.015 6.367 28.780", "As -0.074 2.081 28.793", "In 0.303 -0.044 30.385", "In 4.129 4.139 30.156", "Al 3.843 -0.045 30.416", "Al 0.032 4.145 30.162", "C 2.209 -0.123 31.586", "As 6.334 4.084 31.584", "As 6.160 0.086 31.521", "As 1.991 4.250 31.649", "In 2.128 1.779 32.799", "In 6.276 6.286 33.028", "Al 2.130 6.570 32.759", "Al 6.272 2.050 33.006", "As 4.234 1.986 34.405", "As 0.193 6.218 34.370", "As 4.042 6.399 34.393", "As 0.000 2.160 34.378", "In 0.016 0.018 35.881", "In 4.138 4.194 35.813", "Al 4.189 0.021 35.893", "Al 0.071 4.192 35.808", "As 2.189 -0.070 37.367", "As 6.358 4.095 37.263", "As 6.181 0.108 37.365", "As 2.011 4.278 37.353", "In 2.103 2.106 38.821", "In 6.271 6.237 38.790", "Al 2.103 6.267 38.828", "Al 6.271 2.126 38.792", "As 4.283 2.022 40.288", "As 0.101 6.170 40.295", "As 4.108 6.349 40.292", "As -0.076 2.202 40.291", "In 0.009 0.021 41.756", "In 4.184 4.184 41.773", "Al 4.191 0.021 41.759", "Al 0.016 4.184 41.776", "As 2.188 -0.073 43.233", "As 6.353 4.092 43.256", "As 6.176 0.108 43.249", "As 2.011 4.271 43.252", "In 2.098 2.094 44.719", "In 6.263 6.266 44.725", "Al 2.098 6.268 44.720", "Al 6.263 2.098 44.728", "As 4.267 2.006 46.204", "As 0.105 6.174 46.203", "As 4.090 6.354 46.203", "As -0.071 2.185 46.204", "In 0.014 0.014 47.680", "In 4.176 4.180 47.676", "Al 4.177 0.014 47.682", "Al 0.015 4.179 47.679", "As 2.184 -0.078 49.161", "As 6.348 4.087 49.157", "As 6.171 0.102 49.160", "As 2.006 4.267 49.160", "In 2.093 2.095 50.635", "In 6.258 6.258 50.634", "Al 2.093 6.259 50.637", "Al 6.258 2.095 50.636", "As 4.264 2.002 52.115", "As 0.098 6.166 52.115", "As 4.087 6.346 52.116", "As -0.079 2.182 52.115", "In 0.007 0.009 53.589", "In 4.173 4.174 53.590", "Al 4.173 0.009 53.593", "Al 0.008 4.174 53.594", "As 2.177 -0.084 55.071", "As 6.342 4.081 55.072", "As 6.167 0.097 55.072", "As 2.002 4.262 55.072", "In 2.087 2.088 56.546", "In 6.252 6.253 56.546", "Al 2.088 6.253 56.551", "Al 6.252 2.088 56.551", "As 4.254 1.999 58.027", "As 0.090 6.164 58.027", "As 4.084 6.338 58.027", "As -0.081 2.173 58.027"]}, "run_times": ["r²SCAN relaxation in our DFT code, 18 runs (160 atoms): 358 to 1,010 s each on 16 vCPUs (AMD EPYC).", "search of the dopant's sites with the learned potential PET-MAD (160 atoms): 310 s on 16 vCPUs (AMD EPYC).", "r²SCAN single point in our DFT code, 13 runs (160 atoms): 206 to 424 s each on 32 vCPUs (AMD EPYC).", "HSE06 single point in our DFT code, 10 runs (160 atoms): 183 to 326 s each on 32 vCPUs (AMD EPYC).", "r²SCAN single point in our DFT code, 10 runs (160 atoms): 100 to 213 s each on 16 vCPUs (AMD EPYC, Intel Xeon).", "r²SCAN relaxation in our DFT code, 4 runs (320 atoms): 137 to 456 s each on 32 vCPUs (AMD EPYC).", "r²SCAN single point in our DFT code, 4 runs (320 atoms): 244 to 1,128 s each on 60 vCPUs (AMD EPYC, Intel Xeon).", "r²SCAN band edges of a bulk crystal in our DFT code, 4 runs (8 atoms): 7 to 19 s each on 16 vCPUs (AMD EPYC).", "HSE06 band edges of a bulk crystal in our DFT code, 2 runs (8 atoms): 29 to 33 s each on 16 vCPUs (AMD EPYC)."]}